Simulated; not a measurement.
{"formula": "Ba2Pd6PtP", "space_group": "C2/m", "property": "electric field gradients and quadrupole couplings", "method": {"name": "r²SCAN", "program": "dft", "known_error": "In our tests on 74 crystals, 83 quadrupole couplings of various elements lay typically 10% from the measured ones, and within 25% four times in five, though small ones can be far off."}, "notes": ["The gradients are for atoms at rest. Vzz is the tensor's principal value of largest size. A coupling is the size of eQVzz/h, for the isotope's tabulated quadrupole moment Q (Stone, IAEA, INDC(NDS)-0833, 2021). A site's number counts its element's sites in the structure's order.", "Spin–orbit coupling is left out, which can move the gradients at and beside Pt. In our tests it moved some heavy elements' by next to nothing, and Bi's in Bi₂Se₃ by over half."], "caution": "Some of these results are doubtful; see the notes after them.", "values": {"sites": {"Ba": {"Vzz_1e21_V_per_m2": 2.22, "asymmetry": 0.02, "Vzz_axis": "at 66° to its shortest bond (to Pd)", "isotope": "137Ba", "quadrupole_coupling_size_MHz": 12.7, "highest_NQR_line_MHz": 6.33}, "Pd1": {"Vzz_1e21_V_per_m2": null}, "Pd2": {"Vzz_1e21_V_per_m2": null}, "Pt": {"Vzz_1e21_V_per_m2": null}, "P": {"Vzz_1e21_V_per_m2": -4.91, "asymmetry": 0.29}}}, "structure": {"cell": {"a": 11.535, "b": 5.62, "c": 8.186, "beta": 126.81}, "sites": [["Ba", "4i", 0.2783, 0, 0.8309], ["Pd", "4i", 0.2543, 0, 0.3768], ["Pd", "8j", 0.0241, 0.2441, 0.3031], ["Pt", "2a", 0, 0, 0], ["P", "2d", 0, 0.5, 0.5]], "relaxed_in": "r²SCAN", "starting_structure": "a calculated one from the Alexandria database"}, "ground_state": {"method": "r²SCAN", "program": "dft", "energy_above_hull_meV_per_atom": 41, "magnetic_order": "none"}, "notes_on_the_results": {"notes": ["In 10²¹ V/m², Vzz comes out as −8.55 (asymmetry 0.36) at Pd1, −10.2 (asymmetry 0.34) at Pd2 and −29.3 (asymmetry 0.02) at Pt. That isn't given as a value, since it's what is left of large parts that cancel, on which our codes have disagreed.", "At P, a coarser mesh of k-points may change the gradient by up to a quarter, or by 0.04 × 10²¹ V/m² where it is small."]}, "run_times": {"this_property": ["r²SCAN single point with electric field gradients, 2 runs (10 atoms): 22 s (864 k-points) and 48 s (2,025 k-points) on 16 vCPUs (AMD EPYC)."]}}